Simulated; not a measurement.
{"formula": "Rb2Ce2NpS6", "space_group": "C2/m", "property": "effective masses", "method": {"name": "r²SCAN+rVV10 without spin–orbit coupling or phonons, as the bare bands' conductivity masses, averaged over each edge's carriers at 300 K", "program": "The DFT code and BoltzTraP2 26.3.1"}, "notes": ["A carrier's mass is the harmonic mean over directions.", "The distance to the next band is the least at one k-point, among the states within 0.1 eV of the edge.", "A density-of-states mass is that of one band with both spins which would hold as many carriers.", "The moments are held in their order, which a real crystal may have lost at 300 K. Another order, even of nearly the same energy, can halve or double a heavy mass.", "Values are capped at 50 mₑ. A heavier mass is only rough, and the interpolation's noise can make it far too light.", "In reality an actinide's 5f bands are much changed by spin–orbit coupling and by correlation, which are left out, so the figures for any edge that is made of them are only a rough guide.", "Coordinates of k are in the reciprocal axes of the conventional cell.", "The remaining notes are on the crystal's structure and ground state.", "r²SCAN leaves the 4f electron of trivalent Ce at the Fermi level, which can make an insulator a metal. A partly filled 4f shell has several states in r²SCAN, and a calculation can end in one that is up to 0.1 eV per atom above the lowest.", "A partly filled 5f shell has several states in r²SCAN, and a calculation can end in one that is up to 0.1 eV per atom above the lowest, with another gap and another ranking of the magnetic orders.", "The ground state's moments on neptunium are the spins alone, without the orbital moments that spin–orbit coupling brings. The real moments on neptunium, and their order, may be quite different, or they may vanish.", "r²SCAN puts the filled 5f levels of neptunium too high and the empty ones too low, so the real gap may be much wider than r²SCAN's.", "r²SCAN+rVV10 can choose the wrong magnetic order, or give one to a crystal that really has none."], "caution": "Some of these results are doubtful; see the notes after them.", "structure": {"cell": {"a": 7.214, "b": 12.405, "c": 8.067, "beta": 107.55}, "sites": [["Rb", "4g", 0, 0.1704, 0], ["Ce", "4h", 0, 0.3343, 0.5], ["Np", "2c", 0, 0, 0.5], ["S", "4i", 0.2517, 0, 0.309], ["S", "8j", 0.2234, 0.1612, 0.6903]], "relaxed_in": "r²SCAN+rVV10", "starting_structure": "a calculated one from the Alexandria database"}, "values": {"electron_mass_mₑ": 22, "electron_masses_by_direction_mₑ": {"along b": 10, "at 4° from a": 30, "at 4° from the normal to the ab plane": "over 50"}, "electron_density_of_states_mass_mₑ": 15, "effective_density_of_conduction_states_at_300_K_per_cm3": 1.4e+21, "conduction_bottom_at": "zone-boundary point k = (0.5, 0.5, −0.5)", "distance_to_the_next_conduction_band_of_its_spin_eV": 0.0, "distance_to_the_conduction_bottom_of_the_other_spin_eV": 0.7, "hole_mass_mₑ": 28, "hole_masses_by_direction_mₑ": {"along b": 19, "along a": 19, "normal to the ab plane": "over 50"}, "hole_density_of_states_mass_mₑ": 10, "effective_density_of_valence_states_at_300_K_per_cm3": 8.3e+20, "valence_top_at": "Γ", "distance_to_the_next_valence_band_of_its_spin_eV": 0.0, "distance_to_the_valence_top_of_the_other_spin_eV": 1.97}, "ground_state": {"method": "r²SCAN+rVV10", "program": "dft", "energy_above_hull_meV_per_atom": 28, "magnetic_order": "ferromagnetic", "kind_of_order_is_decided_in_this_method": false}, "notes_on_the_results": {"notes": ["Electrons, whose edge lies at the zone-boundary point k = (0.5, 0.5, −0.5): 10.0 mₑ along b, 30.2 at 4° from a and 190 at 4° from the normal to the ab plane, with a harmonic mean of 21.7. Their density-of-states mass, that of one band with both spins which would hold as many carriers as all their valleys do, is 14.6 mₑ. At the edge's own wavevector, the next band of its spin lies 0.10 eV higher. Among the states within 0.1 eV of the edge, that vertical distance falls to zero. The other spin's edge lies about 0.70 eV higher.", "Holes, whose edge lies at Γ: 18.7 mₑ along b, 19.0 along a and 1900 normal to the ab plane, with a harmonic mean of 28.1. Their density-of-states mass, that of one band with both spins which would hold as many carriers as all their valleys do, is 10.3 mₑ. At the edge's own wavevector, the next band of its spin lies 0.11 eV lower. Among the states within 0.1 eV of the edge, that vertical distance falls to zero. The other spin's edge lies about 1.97 eV lower.", "The gap of these bands, 0.15 eV, is well under HSE06's, 2.35, so their edges may be other states than the real ones, or have other shapes.", "The conduction band may be cerium's 4f, which r²SCAN misplaces.", "The remaining notes are on the crystal's structure and ground state.", "The magnetic order is undecided, since the lowest states are too close to rank with confidence.", "The magnetic order is in doubt, since the runs that ranked the orders may have filled the orbitals differently."], "on_the_method": {"known_error": "We have no test on magnets or on bands as narrow as its electrons' and holes', whose masses depend strongly on the functional, and whose real carriers often hop as small polarons."}}, "run_times": {"this_property": ["r²SCAN+rVV10 single point with band energies, 4 runs (11 atoms, 108 k-points, spin-polarised): from 2.1 min (bands at 55 k-points) to 3.0 min (bands at 320 k-points) on 16 vCPUs (Intel Xeon), summing to 11 min.", "BoltzTraP2, band interpolation and Boltzmann transport (11 atoms, 6 bands, 274 irreducible k-points): 4 s on 4 vCPUs (AMD EPYC).", "Together these used 2.8 vCPU-hours."]}}